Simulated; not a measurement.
{"formula": "Eu(BH4)2", "space_group": "Fdd2", "property": "refractive index and optical absorption", "method": {"name": "r²SCAN by independent particles, moved to HSE06's gap, without excitons, local fields, phonons or spin–orbit coupling", "program": "dft", "known_error": "We have no test on magnets, and in our tests on 54 other crystals with direct gaps over 1.2 eV, it missed the refractive index measured below the gap by 3% on average."}, "notes": ["The onsets share the error of HSE06's gap. In our tests on three rock-salt chalcogenides of divalent europium, HSE06's gap was 1 to 1.5 eV narrower than the measured one, and we have no test on its other compounds.", "The remaining notes are on the crystal's structure and ground state.", "r²SCAN can make the volume of a compound of divalent Eu 5% too small.", "r²SCAN puts europium's filled 4f states too high, so the real gap may be much wider than r²SCAN's.", "r²SCAN can choose the wrong magnetic order, or give one to a crystal that really has none."], "caution": "Some of these results are doubtful; see the notes after them.", "values": {"refractive_index_at_long_wavelengths": 1.67, "electronic_permittivity": 2.79, "refractive_index_at_589_nm": 1.72, "refractive_index_at_589_nm_by_polarisation": {"along a": 1.7, "along b": 1.72, "along c": 1.74}, "birefringence_at_long_wavelengths": 0.033, "birefringence_at_589_nm": 0.043, "abbe_number": 15, "onset_of_direct_absorption_at_1_per_μm_eV": 3.05, "onset_above_band_gap_eV": 0.13, "onset_of_direct_absorption_at_10_per_μm_eV": 3.49, "direct_absorption_at_589_nm_per_μm": 0, "efficiency_of_an_ideal_solar_cell_0.5_μm_thick_by_direct_absorption_percent": 3.8}, "structure": {"cell": {"a": 7.744, "b": 13.312, "c": 8.937}, "sites": [["Eu", "8a", 0, 0, 0], ["B", "16b", 0.0084, 0.2273, 0.9924], ["H", "16b", 0.0019, 0.2089, 0.5892], ["H", "16b", 0.0302, 0.267, 0.8711], ["H", "16b", 0.1164, 0.422, 0.2612], ["H", "16b", 0.1244, 0.0726, 0.247]], "relaxed_in": "r²SCAN", "starting_structure": "a guess, made by putting other elements into another crystal's structure, and relaxing or resizing it with learned potentials"}, "ground_state": {"method": "r²SCAN", "program": "dft", "energy_above_hull_meV_per_atom": 0, "magnetic_order": "ferromagnetic"}, "notes_on_the_results": {"notes": ["Every transition is moved up by 2.02 eV, which makes the least direct gap 2.92 eV, as in HSE06. That is also its band gap.", "The transition across r²SCAN's least direct gap, at Γ, is forbidden or nearly so: its Kane energy 2|p|²/m is under 0.01 eV. No transition at that point up to 3.0 eV higher has a mean Kane energy of 1 eV.", "Some polarisation reaches 1 per μm at 3.03 eV, and at 3.20 eV all of them do, a spread of 0.17 eV. By axis, it is first reached at 3.03 eV along a, 3.20 eV along b and 3.03 eV along c.", "Up to 10 eV, the mean ε₂, smoothed by 0.1 eV, has peaks of 1.5 at 3.7 eV and 0.46 at 6.2 eV.", "Sunlight (AM1.5G) offers 2.3 mA/cm² above the band gap of 2.92 eV, of which a film 500 nm thick on a mirror, with no reflection at its front, absorbs 1.6. With only the radiative loss of a perfect absorber with that gap, a film's efficiency would be 3.8%. That is as uncertain as the absorption near the edge.", "The shift exceeds the gap that it corrects, so the strength of the absorption near the edge is uncertain. Where that absorption is strong, the index is uncertain too, even at long wavelengths. In a magnet one shift for all transitions is crude, and those within an ion's own shell, which colour many such crystals, are missing. r²SCAN misplaces the f levels of Eu, so the transitions from or to them are unreliable."]}, "run_times": {"this_property": ["HSE06 single point with band energies (22 atoms, 32 k-points, bands at 1 k-point, spin-polarised): 37 s on 16 vCPUs (Intel Xeon).", "r²SCAN single point with independent-particle optics (22 atoms, 256 k-points, 118 bands, k·p interpolation between the k-points, spin-polarised): 60 s on 16 vCPUs (Intel Xeon).", "r²SCAN single point with independent-particle optics (22 atoms, 256 k-points, 1 k-point for the optics, 52 empty bands, spin-polarised): 62 s on 16 vCPUs (Intel Xeon).", "Together these used 42 vCPU-minutes."]}}